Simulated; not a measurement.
{"formula": "CaZnPF", "space_group": "P4/nmm", "property": "band gap under pressure", "method": {"name": "r²SCAN, from cells of slightly less and more volume with the shape and atoms relaxed, at 0 K", "program": "dft", "known_error": "In our tests of r²SCAN on nine mostly stiff crystals without moments, the gap's dE/d ln V was on average 1.0 eV from the measured one and its dE/dP 7 meV per GPa, though a soft crystal's error per GPa can be many times that."}, "notes": ["The remaining notes are on the crystal's structure and ground state.", "The gap in r²SCAN is typically 20 to 30% too narrow, by our tests."], "caution": "Some of these results are doubtful; see the notes after them.", "values": {"gap_slope_with_pressure_meV_per_GPa": 3.3, "gap_slope_with_log_volume_eV": -0.24, "least_direct_gap_slope_with_log_volume_eV": -0.24, "hydrostatic_bulk_modulus_GPa": 70.7}, "structure": {"origin_choice": 2, "cell": {"a": 3.893, "c": 8.638}, "sites": [["Ca", "2c", 0.25, 0.25, 0.3505], ["Zn", "2a", 0.75, 0.25, 0], ["P", "2c", 0.25, 0.25, 0.8267], ["F", "2b", 0.75, 0.25, 0.5]], "relaxed_in": "r²SCAN", "starting_structure": "a calculated one from the Alexandria database"}, "ground_state": {"method": "r²SCAN", "program": "dft", "energy_above_hull_meV_per_atom": 38, "band_gap_eV": 1.56, "magnetic_order": "none"}, "notes_on_the_results": {"notes": ["With 2% less and more volume (steps of 0.02 in ln V), and the shape and atoms relaxed, the pressure changes by +1.48 and −1.35 GPa, which is a bulk modulus of 70.7 GPa. Each 1% of volume changes a by 0.28% and c by 0.44%.", "The r²SCAN gap changes by +3 meV when squeezed and by −7 meV when stretched, so dE/d ln V is −0.24 eV and dE/dP is 3.3 meV per GPa. The two sides differ, so that slope is rough.", "The gap stays direct, so the least direct gap has nearly the same slope.", "A slope of under 1 eV in the volume is within the method's error, so even its sign is unsure."]}, "run_times": {"this_property": ["r²SCAN relaxation in a fixed cell, 5 runs (8 atoms, 294 k-points): from 10 s (2 steps) to 16 s (1 step) on 4 vCPUs (AMD EPYC), summing to 63 s.", "r²SCAN single point with band energies, 3 runs (8 atoms): from 6 s (64 k-points, bands at 24 k-points) to 10 s (72 k-points, bands at 26 k-points) on 4 vCPUs (AMD EPYC), summing to 23 s.", "Together these used 5.7 vCPU-minutes."]}}